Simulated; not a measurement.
{"film": "amorphous In–Ga–Zn oxide (In:Ga:Zn = 10:1:1)", "defect": "an oxygen vacancy", "method": "Plane-wave PAW DFT in VASP 6.6.1, with the potentials In_d, Ga_d_GW, Zn, O and H, at 450 eV, in a periodic amorphous cell of about 72 metal atoms, made self-consistent at the one k-point (¼, ¼, ¼). Each run begins with a rough one in PBEsol, which in a charged cell gives a BRMIX warning, as it starts from neutral atoms. Every run is a single point at a structure that r²SCAN relaxed in our DFT code, in a cell that a learned potential had quenched. A defect's structure is a minimum from a search about one site. It needn't be the lowest there, nor its charge the stable one. The cell has one defect for about 100 O, and a uniform background cancels any charge. Its O are matched to the perfect film's by the least movement, which also names any vacant site, and a distance from the defect is from the nearest of that site and its H. r²SCAN and LAK are meta-GGAs, and HSE06 is a screened hybrid. A quadrupole coupling, as NMR sees it, is C_Q = eQV_zz/h, where V_zz is the largest principal value in size of the electric field gradient at the nucleus, with the atoms at rest and no spin. η is that tensor's asymmetry, from 0 to 1, and near 1 the sign of C_Q means little. Q is 2.85783 for ²H, −25.58 for ¹⁷O, 772 for ¹¹⁵In, 107 for ⁷¹Ga and 122 for ⁶⁷Zn, in mb (Pyykkö, Mol. Phys. 116, 1328, 2018), the last good to 8%. The cores are frozen, so their polarisation is left out. The atoms described are any H, any hydroxyl's O, the nearest metal to any H on metal and, where electrons are trapped, the nearby metal or pair of metals whose spheres gain most s electrons in r²SCAN. Beside an H, those must also match the metals that hold the electrons in our DFT code. If that leaves no O or no metal, the most changed one is added, which is that within 4 Å whose 1s level the defect moves most, up or down. In, Ga and Zn count as bonded to O within 2.65, 2.35 and 2.5 Å, and to H within 2.45, 2.2 and 2.25, and H to O within 1.3.", "film's_making": "The film is modelled by 7 cubic, periodic and stoichiometric cells of 177 atoms, with no surface and no hydrogen of their own. A learned potential cooled each from a melt, at 30 K/ps from 1,900 to 700 K, at no pressure. Most compositions were cooled more slowly, but those like this one then tend to crystallise. 1 more of this film's cells was dropped for beginning to crystallise. r²SCAN relaxed the cells to zero pressure, though a cube keeps a shear stress of about 1 GPa, and aged them: it put a vacancy (neutral, and +2) or a proton at each O, or a hydride beside each metal atom, relaxed, undid that and relaxed again, and kept any form that was over 0.04 eV lower with no O–O or metal–metal bond. A wider search can still find lower ones. A sputtered or ALD film isn't made so, and its structure may differ.", "known_errors": "Against PySCF's r²SCAN with all electrons in 11 small molecules, the gradients at In, Ga and Zn were on average 10 to 12% too small with the usual potentials, and 2 to 4% with semicore ones, which free the next s and p shells. With either they were about 4% too small at O, and 3% too large at H. In four cells of amorphous InGaZnO₄, semicore potentials raised In's by 10%, Ga's by 9% and Zn's by 4%. No value here is corrected for that. In five defects' cells with the usual potentials, a cutoff of 600 eV or four k-points moved an element's in r²SCAN by under 1% on average. No larger cell was tried, and no second code has repeated a film.", "lab_check": "Against seven measured couplings of Zn, Ga and O in crystalline oxides and hydroxides, r²SCAN's median miss was 20%, which misses our bar of 15%, LAK's 20% and HSE06's 18%. r²SCAN's were 20 to 26% too small at three Ga, 43% at the one Zn, and up to 17% too large at three O. With semicore potentials, which we tried afterwards, its median miss was 18%. We found none at In or H, or in a film.", "series": "Quadrupole couplings: oxygen vacancies in amorphous In–Ga–Zn oxide (In:Ga:Zn = 10:1:1)", "cell": {"name": "cell 3, site 85", "atoms_with_no_defect": "In60 Ga6 Zn6 O105", "side_Å": 13.24, "film's_density_g/cm³": 6.57}, "charge": "+2", "metals_about_the_vacant_site_in_the_perfect_film": "In3", "atoms_within_4_Å_of_the_defect_or_described_below,_by_their_numbers_in_this_cell,_xyz_in_Å": "the vacant site: 0.00 0.00 0.00; O 105: -0.06 -0.72 1.17; In 18: -1.11 1.22 -1.32; In 28: 1.39 0.60 1.73; O 132: -0.06 -0.20 -2.48; In 3: 0.63 -1.93 -1.53; In 5: -2.00 -0.50 2.07; O 175: -2.86 -1.24 0.32; O 152: 1.86 -2.55 0.02; O 118: 0.46 2.41 -2.01; O 88: -1.72 2.69 -0.09; O 94: 0.91 2.63 1.83; O 96: 2.55 -0.94 -1.98; O 79: 3.24 0.14 1.04; In 14: 0.82 -2.81 1.82; O 114: -1.36 -2.58 -1.87; O 171: -2.71 0.31 -2.33; In 41: 1.79 0.70 -3.18", "about_this_form": ["A wider search in r²SCAN has since found a lower form at this site and charge.", "The perfect film here is a lower form of the cell, to which the search for this defect led."], "nuclei": [{"nucleus": "¹⁷O of atom 105", "is": "the most changed O within 4 Å", "neighbours_(and_how_many_O_each_metal_has)": "In at 2.03 Å (4 O), In at 2.15 Å (5 O), In at 2.36 Å (6 O)", "from_the_defect_Å": 1.37, "in_the_perfect_film": "In at 2.13 Å (5 O), In at 2.14 Å (5 O), In at 2.16 Å (5 O), In at 2.22 Å (6 O)", "moved_from_there_Å": 1.34, "in_the_perfect_film_in_r²SCAN": {"C_Q_MHz": 1.87, "η": 0.63}, "C_Q_MHz": {"r²SCAN": -3.02, "LAK": -2.79, "HSE06": -3.19}, "η": {"r²SCAN": 0.69, "LAK": 0.69, "HSE06": 0.7}}, {"nucleus": "¹¹⁵In of atom 18", "is": "the most changed metal within 4 Å", "neighbours": "O at 2.02, 2.09, 2.10 and 2.11 Å; nearest metal Zn at 3.36 Å", "from_the_defect_Å": 2.11, "in_the_perfect_film": "O at 2.06, 2.07, 2.10, 2.18 and 2.27 Å; nearest metal In at 3.25 Å", "moved_from_there_Å": 0.06, "in_the_perfect_film_in_r²SCAN": {"C_Q_MHz": -113, "η": 0.58}, "C_Q_MHz": {"r²SCAN": 549, "LAK": 541, "HSE06": 578}, "η": {"r²SCAN": 0.39, "LAK": 0.39, "HSE06": 0.4}}], "other_atoms_within_4_Å": {"columns": "the atom (and its neighbours), its distance from the defect in Å, C_Q in MHz in the perfect film in r²SCAN, the same here in r²SCAN, LAK and HSE06, and η here in r²SCAN", "rows": ["In 28 (4 O, was 5 O) 2.30 -100 209 208 223 0.36", "O 132 (In4) 2.49 -1.41 -1.33 -1.37 -1.29 0.92", "In 3 (5 O, was 6 O) 2.54 -175 280 277 294 0.88", "In 5 (5 O) 2.92 265 256 252 270 0.36", "O 175 (In2Zn) 3.13 5.91 5.56 5.20 5.81 0.28", "O 152 (In3Zn) 3.16 -1.64 -2.62 -2.60 -2.67 0.31", "O 118 (In4) 3.17 3.32 3.66 3.49 3.79 0.19", "O 88 (In3) 3.20 5.45 5.84 5.49 6.09 0.78", "O 94 (In4) 3.33 3.00 3.23 3.02 3.34 0.70", "O 96 (In4) 3.37 -2.48 -2.28 2.16 -2.41 0.97", "O 79 (In3Zn) 3.40 -2.32 -2.81 -2.62 -2.97 0.60", "In 14 (6 O, was 5 O) 3.45 -225 -331 -331 -349 0.80", "O 114 (In3) 3.46 5.55 5.33 5.02 5.55 0.25", "O 171 (In3Zn) 3.58 3.01 2.23 -2.19 2.26 0.97", "In 41 (6 O) 3.71 147 136 136 142 0.50"]}, "run_times": ["r²SCAN ground state, with core levels and field gradients, in VASP, 2 runs (176 to 177 atoms): 736 to 953 s each on 16 vCPUs (AMD EPYC, Intel Xeon).", "LAK ground state, with core levels and field gradients, in VASP (176 atoms): 728 s on 16 vCPUs (Intel Xeon).", "HSE06 ground state, with core levels and field gradients, in VASP (176 atoms): 3,321 s on 16 vCPUs (Intel Xeon)."]}